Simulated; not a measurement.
{"material": "amorphous SiO₂/largely crystalline HfO₂ with an oxide layer of 50% Ga and 50% V", "family": "dipole layers between amorphous silica and largely crystalline hafnia", "design": {"dopant": "V", "codopant": "Ga", "share": 50}, "added_cations_1e14_per_cm2": {"Ga": 3.63, "V": 3.63}, "method": "Learned potentials made this structure. NEP89 quenched the two films, and PET-MAD relaxed them, and then, with every mass set to 25 u, melted the middle of the stack at 5000 K, held it at 3200 K for 4.5 ps, cooled it to 1400 K in 9 ps and then to 100 K, and relaxed it. r²SCAN at 500 eV (PAW, Γ point, dipole correction) then relaxed it for up to 12 steps, towards 0.12 eV/Å. Atoms tagged 0 stayed where the potentials put them, and those tagged 2 moved as one body. The undoped stacks' and crystalline oxides' values were calculated beforehand in the DFT code, with the same PAW files. A threshold shift is the vacuum step of a blank, which is the same stack with a layer of HfO₂, less this stack's.", "check_against_measurements": "This method missed its check: for six elements, differences between mean shifts were 0.32 V off, where 0.25 was allowed and predicting no change gives 0.44. That supports a large change's direction, and not its size. The other quantities are unchecked. No measured shift was compared for Ga. No measured shift was compared for V.", "limits": "There is no silicon channel, gate metal or fixed charge, and the layer was put at the interface by hand. The potentials have no explicit long-range electrostatics. PET-MAD's energies favour large dipoles more than r²SCAN's do, so it probably exaggerates differences between layers. The slab's free faces can set its gap. The melt's height is fixed by an assumed volume for each oxide, which the added thickness mostly repeats.", "note": "This is one small glass. Its step scatters from glass to glass by 0.6 to 1.2 V, depending on the layer, so only the mean of many is a prediction. A state's shares are as the DFT code divides it among the atoms, and another division would give other shares.", "zero_of_the_shifts": "The blank only adds HfO₂ to HfO₂, which should shift nothing, yet its vacuum step lies 0.26 ± 0.05 V from that of the stack with no layer, for an unknown cause. So the zero of these shifts is unsure by about that much, and those from the blank were mostly more negative than the measured ones. This layer's mean shift is negative from the blank and positive from the stack with no layer, so the calculation doesn't show which way it moves a threshold.", "threshold_shift_of_all_cells_V": {"mean": -0.063, "standard_error": 0.073, "cells": 124, "mean_from_the_stack_with_no_layer": 0.216}, "r2SCAN": {"vacuum_step_hafnia_less_silica_eV": -0.805, "slab_gap_eV": 2.059, "highest_filled_state_shares": {"Si": 0.0, "O": 0.95, "Hf": 0.05, "V": 0.0, "Ga": 0.0}, "lowest_empty_state_shares": {"Si": 0.01, "O": 0.24, "Hf": 0.01, "V": 0.73, "Ga": 0.01}, "threshold_shift_V": -1.216, "largest_force_left_eV_per_angstrom": 0.096, "dopants": {"Ga": {"effective_coordination_number": 3.66, "oxygen_bond_angstrom": 1.828, "share_of_its_oxygens_on_Si": 0.43, "share_of_its_oxygens_on_Hf": 0.43}, "V": {"effective_coordination_number": 3.8, "oxygen_bond_angstrom": 1.724, "share_of_its_oxygens_on_Si": 0.19, "share_of_its_oxygens_on_Hf": 0.62}}, "Si_O_Si_bridges": 43, "oxygens_on_one_Si": 10, "O_O_bonds": 0}, "structure_from_the_learned_potentials": {"cell_angstrom": [10.5, 10.5, 29.0], "elements": "Si O O Si O O Si O O O O O O O O O O O Si Si O Si O O O O Si Si O O Si O O Si Si O Si O Si Si O O O O Si Si O O O O O O O Si Si O O O Si Si Si O O Si O O O Si O O O Si O Hf Hf O Hf O O O Hf O O Hf O O O O O O Hf Hf Hf O O O O Hf O Hf Hf O O Hf Hf O O Hf O Hf Hf O Hf O Hf O Hf O O O O O Hf O O Hf O O O Hf O O O O O O O O O O O Hf O Hf V Ga V O O O O Ga Ga O O O O V O O O O V O O Ga O O", "tags": "110110010111001001101111011001000100010100000111100100100011011010001010111222122112212221121211222211121221122221121111221122121121211221221112111111111111111111111111", "positions_angstrom": [[4.276, 9.925, 11.394], [3.527, 6.672, 9.745], [6.627, 9.704, 5.326], [9.565, 0.869, 10.935], [8.467, 7.632, 10.038], [6.718, 4.893, 7.52], [4.509, 2.993, 8.233], [5.887, 2.909, 9.07], [7.6, 8.615, 7.618], [7.089, 9.298, 13.067], [5.338, 5.952, 11.619], [6.998, 9.674, 10.242], [5.556, 5.339, 5.183], [1.045, 4.351, 5.844], [4.227, 9.884, 9.79], [8.348, 3.036, 8.183], [1.243, 9.675, 5.457], [7.533, 4.592, 10.161], [0.081, 4.833, 12.03], [0.204, 8.68, 6.234], [4.48, 8.34, 11.672], [6.984, 10.278, 11.753], [2.946, 0.092, 12.029], [9.55, 6.074, 11.732], [4.457, 6.346, 7.302], [8.156, 0.921, 11.744], [4.828, 7.135, 10.606], [7.862, 9.688, 6.403], [9.864, 2.401, 6.146], [0.746, 4.446, 10.582], [4.021, 10.445, 8.343], [7.293, 3.114, 5.735], [2.915, 6.08, 5.21], [0.78, 3.026, 9.805], [3.371, 5.82, 8.365], [4.822, 3.277, 6.654], [7.117, 3.914, 8.764], [9.578, 10.152, 9.844], [1.555, 5.878, 6.099], [6.455, 3.574, 14.781], [3.652, 4.265, 8.783], [3.831, 10.454, 5.222], [1.917, 5.953, 7.68], [3.85, 1.557, 8.432], [6.113, 4.17, 6.181], [1.751, 0.689, 11.133], [5.951, 7.482, 9.49], [9.504, 3.695, 12.492], [5.482, 0.37, 11.913], [1.891, 1.73, 6.075], [5.171, 9.845, 7.361], [1.978, 2.177, 10.536], [8.015, 0.734, 6.892], [0.844, 2.901, 6.58], [9.646, 7.583, 11.155], [9.223, 9.119, 5.725], [2.683, 10.059, 7.507], [0.941, 3.118, 8.193], [0.391, 9.268, 9.391], [7.276, 8.395, 9.254], [2.395, 0.167, 6.02], [1.111, 5.245, 13.157], [8.7, 8.42, 15.136], [8.362, 2.306, 6.712], [1.612, 10.222, 9.835], [4.749, 7.971, 5.304], [0.517, 7.113, 5.842], [4.431, 6.442, 5.688], [0.479, 7.909, 10.274], [0.293, 8.938, 7.841], [9.887, 2.23, 10.131], [5.069, 9.499, 5.762], [4.983, 3.921, 20.151], [5.923, 2.152, 19.675], [4.47, 6.345, 15.994], [3.649, 9.111, 21.998], [4.767, 7.362, 22.286], [6.132, 0.359, 23.759], [10.098, 7.349, 20.089], [3.648, 5.616, 21.998], [4.764, 0.361, 22.284], [3.249, 7.832, 16.633], [7.674, 3.802, 15.817], [7.43, 9.105, 23.387], [3.649, 2.113, 21.996], [0.197, 8.436, 17.795], [8.9, 5.608, 21.998], [6.176, 2.105, 21.8], [8.574, 0.355, 23.809], [9.022, 1.221, 15.737], [8.444, 4.265, 17.62], [2.182, 9.109, 23.391], [0.859, 5.663, 19.632], [3.325, 3.863, 23.81], [10.412, 0.214, 20.114], [2.153, 7.28, 19.771], [8.574, 3.854, 23.808], [4.764, 3.864, 22.284], [8.579, 7.357, 23.815], [7.427, 2.104, 23.385], [0.935, 8.973, 19.597], [2.187, 4.9, 18.366], [2.512, 9.534, 18.505], [2.179, 2.111, 23.386], [1.942, 9.398, 16.475], [0.883, 3.862, 23.76], [8.901, 9.105, 21.998], [8.861, 7.441, 18.353], [0.676, 10.324, 14.848], [10.018, 7.357, 22.29], [10.014, 3.856, 22.285], [0.93, 9.1, 21.807], [7.429, 5.606, 23.387], [0.981, 2.841, 15.97], [6.574, 9.374, 19.732], [3.331, 7.364, 23.817], [0.169, 2.065, 19.418], [8.074, 9.305, 18.075], [1.763, 2.484, 18.412], [5.035, 0.416, 20.215], [6.178, 9.103, 21.803], [6.137, 7.357, 23.76], [3.821, 7.897, 18.662], [7.246, 3.886, 19.148], [6.133, 3.86, 23.758], [2.179, 5.612, 23.39], [0.575, 0.526, 17.301], [0.926, 2.105, 21.802], [2.612, 5.209, 15.875], [7.815, 0.691, 17.426], [6.177, 5.607, 21.802], [1.179, 7.828, 14.882], [0.927, 5.605, 21.804], [10.353, 3.902, 20.162], [7.489, 0.762, 19.504], [3.325, 0.363, 23.809], [8.899, 2.104, 21.994], [4.812, 6.112, 17.95], [0.888, 7.356, 23.765], [0.883, 0.361, 23.76], [5.368, 4.812, 14.967], [6.15, 5.704, 19.528], [4.922, 7.277, 20.235], [10.015, 0.356, 22.285], [7.069, 8.884, 14.813], [7.901, 4.148, 11.834], [2.258, 3.648, 17.137], [9.166, 2.32, 18.076], [7.451, 7.434, 19.828], [7.461, 6.043, 17.745], [3.728, 6.414, 13.881], [10.262, 8.748, 14.129], [4.674, 1.441, 16.236], [5.972, 1.579, 17.621], [9.67, 8.586, 12.425], [3.348, 0.217, 16.046], [5.695, 2.178, 14.895], [4.751, 5.17, 13.111], [3.786, 4.015, 12.696], [3.781, 3.049, 16.89], [6.777, 10.221, 15.781], [5.961, 7.65, 15.26], [0.19, 1.239, 15.847], [0.34, 0.66, 11.948], [9.959, 5.583, 18.073], [1.878, 6.16, 14.47], [5.349, 9.069, 18.291], [6.653, 4.024, 13.155]]}, "structure_after_r2SCAN": {"cell_angstrom": [10.5, 10.5, 29.0], "elements": "Si O O Si O O Si O O O O O O O O O O O Si Si O Si O O O O Si Si O O Si O O Si Si O Si O Si Si O O O O Si Si O O O O O O O Si Si O O O Si Si Si O O Si O O O Si O O O Si O Hf Hf O Hf O O O Hf O O Hf O O O O O O Hf Hf Hf O O O O Hf O Hf Hf O O Hf Hf O O Hf O Hf Hf O Hf O Hf O Hf O O O O O Hf O O Hf O O O Hf O O O O O O O O O O O Hf O Hf V Ga V O O O O Ga Ga O O O O V O O O O V O O Ga O O", "tags": "110110010111001001101111011001000100010100000111100100100011011010001010111222122112212221121211222211121221122221121111221122121121211221221112111111111111111111111111", "positions_angstrom": [[4.302, 9.897, 11.405], [3.485, 6.688, 9.731], [6.627, 9.704, 5.326], [9.591, 0.784, 10.92], [8.374, 7.529, 10.022], [6.718, 4.893, 7.52], [4.509, 2.993, 8.233], [5.882, 2.924, 9.083], [7.6, 8.615, 7.618], [7.196, 9.093, 12.845], [5.4, 5.903, 11.446], [7.01, 9.687, 10.136], [5.556, 5.339, 5.183], [1.045, 4.351, 5.844], [4.245, 9.92, 9.8], [8.348, 3.036, 8.183], [1.243, 9.675, 5.457], [7.584, 4.645, 10.093], [0.089, 4.687, 11.975], [0.204, 8.68, 6.234], [4.491, 8.305, 11.642], [7.02, 10.217, 11.666], [2.986, 0.064, 12.066], [9.509, 5.91, 11.677], [4.457, 6.346, 7.302], [8.186, 0.852, 11.719], [4.817, 7.128, 10.549], [7.862, 9.688, 6.403], [9.864, 2.401, 6.146], [0.767, 4.333, 10.54], [4.021, 10.445, 8.343], [7.293, 3.114, 5.735], [2.915, 6.08, 5.21], [0.791, 2.914, 9.778], [3.371, 5.82, 8.365], [4.822, 3.277, 6.654], [7.117, 3.914, 8.764], [9.612, 10.033, 9.874], [1.555, 5.878, 6.099], [6.479, 3.418, 14.498], [3.652, 4.265, 8.783], [3.831, 10.454, 5.222], [1.917, 5.953, 7.68], [3.85, 1.557, 8.432], [6.113, 4.17, 6.181], [1.773, 0.572, 11.142], [5.889, 7.514, 9.404], [9.526, 3.542, 12.426], [5.536, 0.296, 11.928], [1.891, 1.73, 6.075], [5.171, 9.845, 7.361], [1.983, 2.024, 10.457], [8.015, 0.734, 6.892], [0.844, 2.901, 6.58], [9.605, 7.414, 11.06], [9.223, 9.119, 5.725], [2.683, 10.059, 7.507], [0.941, 3.118, 8.193], [0.398, 9.131, 9.409], [7.25, 8.366, 9.215], [2.395, 0.167, 6.02], [1.122, 5.083, 13.08], [8.778, 8.209, 14.987], [8.362, 2.306, 6.712], [1.652, 9.986, 9.936], [4.749, 7.971, 5.304], [0.517, 7.113, 5.842], [4.431, 6.442, 5.688], [0.414, 7.678, 10.131], [0.293, 8.938, 7.841], [9.896, 2.117, 10.068], [5.069, 9.499, 5.762], [5.036, 3.868, 19.712], [5.972, 2.093, 19.25], [4.534, 6.208, 15.7], [3.683, 9.064, 21.551], [4.8, 7.316, 21.84], [6.165, 0.313, 23.312], [10.144, 7.31, 19.633], [3.682, 5.57, 21.552], [4.798, 0.315, 21.838], [3.336, 7.732, 16.255], [7.719, 3.657, 15.489], [7.464, 9.059, 22.941], [3.683, 2.067, 21.55], [0.29, 8.375, 17.346], [8.933, 5.562, 21.552], [6.21, 2.059, 21.354], [8.608, 0.309, 23.363], [9.093, 1.147, 15.348], [8.539, 4.188, 17.254], [2.215, 9.063, 22.945], [0.917, 5.608, 19.203], [3.359, 3.817, 23.364], [10.442, 0.152, 19.687], [2.201, 7.221, 19.335], [8.608, 3.808, 23.362], [4.798, 3.818, 21.838], [8.613, 7.311, 23.369], [7.46, 2.058, 22.938], [0.978, 8.922, 19.17], [2.272, 4.73, 18.072], [2.583, 9.478, 18.122], [2.212, 2.065, 22.94], [2.013, 9.288, 16.11], [0.916, 3.816, 23.314], [8.935, 9.059, 21.551], [8.917, 7.377, 17.884], [0.74, 10.199, 14.544], [10.052, 7.311, 21.843], [10.048, 3.81, 21.839], [0.964, 9.054, 21.361], [7.463, 5.56, 22.941], [1.103, 2.727, 15.623], [6.635, 9.298, 19.3], [3.364, 7.318, 23.371], [0.248, 2.004, 19.042], [8.171, 9.262, 17.698], [1.88, 2.316, 18.059], [5.08, 0.36, 19.767], [6.211, 9.057, 21.357], [6.171, 7.311, 23.314], [3.888, 7.848, 18.273], [7.334, 3.82, 18.769], [6.166, 3.814, 23.312], [2.212, 5.566, 22.944], [0.619, 0.458, 16.954], [0.96, 2.059, 21.356], [2.699, 5.079, 15.632], [7.915, 0.645, 17.059], [6.211, 5.561, 21.356], [1.273, 7.723, 14.617], [0.961, 5.559, 21.358], [10.383, 3.857, 19.715], [7.549, 0.715, 19.105], [3.359, 0.317, 23.362], [8.932, 2.058, 21.548], [4.865, 6.016, 17.621], [0.921, 7.31, 23.319], [0.917, 0.315, 23.313], [5.36, 4.615, 14.718], [6.232, 5.627, 19.132], [5.022, 7.262, 19.81], [10.049, 0.31, 21.839], [7.159, 8.7, 14.577], [7.994, 4.136, 11.719], [2.366, 3.501, 16.813], [9.261, 2.252, 17.678], [7.527, 7.364, 19.377], [7.527, 5.95, 17.32], [3.764, 6.249, 13.603], [10.309, 8.612, 13.972], [4.745, 1.287, 15.872], [6.071, 1.508, 17.207], [9.727, 8.443, 12.287], [3.415, 0.099, 15.647], [5.753, 2.006, 14.518], [4.789, 5.002, 12.854], [3.83, 3.871, 12.361], [3.892, 2.905, 16.563], [6.844, 10.071, 15.46], [6.044, 7.469, 14.944], [0.26, 1.156, 15.491], [0.357, 0.605, 11.94], [10.052, 5.53, 17.619], [1.957, 6.06, 14.279], [5.42, 9.013, 17.849], [6.657, 3.933, 12.906]]}, "run_times": ["melt and quench of 2 cells with the learned potential PET-MAD, 64 runs (168 atoms): 2,579 to 6,578 s each on 4 vCPUs (AMD EPYC, Intel Xeon).", "r²SCAN relaxation, 128 runs (168 atoms): 126 to 1,663 s each on 16 vCPUs (AMD EPYC, Intel Xeon).", "HSE06 single point, 4 runs (168 atoms): 616 to 1,709 s each on 16 vCPUs (AMD EPYC, Intel Xeon)."]}